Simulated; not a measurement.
{"fragment": "CH3N", "formula": "CH3N", "face": "β-Mo₂N(001)", "about": "Part of a network of reactions for the thermal atomic layer deposition of Mo2N on itself. The slab was cut from the crystal at rev-vdW-DF2's lattice (a = 4.244, c = 7.987 Å), and is 10.3 Å thick, with its lowest 67% of atoms held and Mo and N outermost. In rev-vdW-DF2 it had the lowest surface energy of 12 endings with the film's own formula, of 8 low-index faces that aren't polar, each in its smallest cell. In rev-vdW-DF2's tests of this slab with Cl, CO and an adatom, a finer k-mesh than the energies' moved an energy of adsorption by up to 0.03 eV (1.3%), a wider cell (where the site was the same) by 0.01 eV (0.4%), and more held layers by 0.01 eV (0.6%), where the percentages are of those energies' mean size. In rev-vdW-DF2 3.5% of the bulk crystal's phonon modes are imaginary, down to 125i cm⁻¹, so it may distort, though this slab didn't. By that functional's static energies this ending would take up more N wherever the film is stable, so a lone fragment here binds to a face that would probably be partly covered. Vibrations are taken on a rigid slab, so by the reduced mass the stretch of a bond to one of its N, other than H's, can be a quarter or more too low. The film is taken to be this form of the crystal, though it may grow in another, or be amorphous.", "method": "Plane-wave PAW DFT. rev-vdW-DF2 made the structures and vibrations, from starts that learned potentials proposed, and r²SCAN+rVV10, optB88-vdW and RPBE are single points on those structures. optB88-vdW is close kin to rev-vdW-DF2, so their agreement shows little, and RPBE has no dispersion, so it binds large fragments too weakly. A star marks what is adsorbed. Each fragment is alone in its cell on a clean face, where a film that grows is crowded and rough. Energies are electronic, with no zero-point energy unless they say so. The slab is Mo72N36, with its lowest 72 atoms held, in a cell of 1.08 nm² by 27.5 Å, with a dipole correction. Its k-mesh is 2×2 shifted for structures and 3×3 shifted for energies, which are extrapolated from a Gaussian smearing of 0.2 eV. Each energy had a search for lower electronic states. rev-vdW-DF2's also tested for a magnet, and the other methods have spin only where it found one. Free molecules and solids were relaxed in rev-vdW-DF2 too, in cells and meshes of their own, and each method has one cutoff for them and the slab. Atoms count as bonded within 1.22 times the sum of their covalent radii plus 0.1 Å, and hollows of different stacking aren't told apart. Wavenumbers are with the slab held still, so by the reduced mass the stretch of a bond to one of its atoms is too low, by up to about half where that atom is much the lighter.", "search": "The learned potential PET-MAD relaxed 40 starts, which were made by docking it at random sites. It then tried 16 changes to the lowest. Another learned potential relaxed 96 more starts. DFT relaxed 2 of the proposed structures.", "known_errors": ["Against 9 binding energies of H, O and small molecules on Ru, Rh and Ir, derived from measurements, the mean absolute error was 0.33 eV (29% of the mean size) in rev-vdW-DF2, 0.49 (43%) in r²SCAN+rVV10, 0.33 (29%) in optB88-vdW and 0.29 (25%) in RPBE. In rev-vdW-DF2, all of them were too strong. RPBE's error is mostly that of NH₃ and two alkanes, which it binds too weakly or not at all. In rev-vdW-DF2, 7 differences between them of over 0.2 eV (0.61 on average) were 25% off, and 100% had the right sign. So rev-vdW-DF2 missed our pass mark (0.2 eV and 25%, with differences under 50% off and 85% right in sign). Trends between faces are barely tested. No measured case had a halogen, a precursor or a large ligand, or was on Mo or a compound.", "A random 75 early fragments were searched again, about three times as hard and from another seed. In rev-vdW-DF2 that found a state over 0.1 eV lower (3% of a mean formation energy) in 6 of them, by at most 0.8 eV. The larger ones among them had had about 50 to 65 starts on PET-MAD, where later ones have 112."], "first_starts_that_became_something_else_on_PET-MAD": {"CN* + 3 H*": 1}, "formation_energy_eV": {"reaction": "CH4(g) + NH3(g) → CH3N* + 2 H2(g)", "rev-vdW-DF2": 0.05, "r²SCAN+rVV10": 0.27, "optB88-vdW": -0.01, "RPBE": 0.93, "range": "0.94 eV, 298% of their mean size (0.28 eV without RPBE)", "signs": "too near zero to tell"}, "in_rev-vdW-DF2": {"bonded": "N to 4 Mo", "bonds_to_the_slab_Å": {"N5–Mo(s)": [2.24, 2.25, 2.25, 2.31]}, "own_bonds_Å": {"C1–H2": 1.1, "C1–H3": 1.1, "C1–H4": 1.1, "C1–N5": 1.48}, "bader_charge_e": -0.9, "bader_charges_e": {"C1": 0.29, "H2": 0.0, "H3": 0.0, "H4": 0.0, "N5": -1.21}, "work_function_eV": {"clean": 4.15, "with_it": 3.9}, "d_band_centre_of_the_bonded_atoms_when_clean_eV": -0.3, "largest_move_of_a_slab_atom_Å": 0.17, "wavenumbers_cm-1": "62 117 124 301 315 392 972 1069 1073 1384 1422 1425 2881 2940 2949", "poses_and_their_eV_above_it_on_the_structures_mesh": [["N to 4 Mo", 0.0], ["N to 2 Mo", 0.4]], "structure_Å": "C1 0.00 0.00 2.34; H2 0.66 0.78 2.76; H3 -1.02 0.17 2.74; H4 0.35 -0.97 2.73; N5 0.01 0.02 0.86; Mo(s) -1.37 -1.35 -0.28; Mo(s) 1.43 1.43 -0.28; Mo(s) -1.34 1.43 -0.24; Mo(s) 1.41 -1.34 -0.24"}, "run_times": ["a search for a fragment's poses with the learned potential PET-MAD (113 atoms): 194 s on 16 vCPUs (AMD EPYC).", "relaxations with a learned potential, and not DFT (113 atoms): 10 s on one shared H100.", "rev-vdW-DF2 relaxation of a slab, 3 runs (108 to 113 atoms): 56 to 135 s each on 16 vCPUs (AMD EPYC).", "rev-vdW-DF2 single point on a slab, with a search for lower electronic states, 3 runs (108 to 113 atoms): 31 to 1,487 s each on 16 vCPUs (AMD EPYC, Intel Xeon).", "r²SCAN+rVV10 single point on a slab, with a search for lower electronic states, 2 runs (108 to 113 atoms): 216 to 227 s each on 16 vCPUs (AMD EPYC).", "optB88-vdW single point on a slab, with a search for lower electronic states, 2 runs (108 to 113 atoms): 95 to 99 s each on 16 vCPUs (AMD EPYC, Intel Xeon).", "RPBE single point on a slab, with a search for lower electronic states, 2 runs (108 to 113 atoms): 60 to 122 s each on 16 vCPUs (AMD EPYC, Intel Xeon).", "rev-vdW-DF2 force constants of an adsorbate by finite differences in the DFT code (113 atoms): 609 s on 16 vCPUs (AMD EPYC)."]}